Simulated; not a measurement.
{"formula": "Sn2P2Se6", "space_group": "P2_1/c", "property": "relaxed structure and ground state", "method": {"name": "vdW-DF-cx", "program": "VASP 6.6.1", "in_general": "The crystal is relaxed with density functional theory in VASP, a plane-wave PAW code, using vdW-DF-cx, a nonlocal van der Waals functional, with spin. DFT starts from a learned potential's guess (PET-MAD or PET-OMat) where that lies near the starting structure, and from the starting structure too where the guess goes far. A few collinear magnetic orders are tried wherever a moment survives, and the relaxation keeps the starting symmetry unless such an order lowers it. All this is at 0 K, for perfectly ordered crystals, without zero-point energy, spin–orbit coupling or a Hubbard U. VASP gives the energies, forces and stresses, and our own optimiser moves the atoms and the cell, with the stress corrected for the finite cutoff."}, "notes": ["Its formula, as written here, counts as 2 formula units."], "values": {"volume_Å3_per_atom": 24.69, "density_g_per_cm3": 5.2, "formation_energy_eV_per_atom": -0.244, "band_gap_eV": 1.12, "least_direct_gap_eV": 1.32, "magnetic_order": "none"}, "structure": {"cell": {"a": 6.831, "b": 7.617, "c": 11.532, "beta": 124.63}, "sites": [["Sn", "4e", 0.2048, 0.1138, 0.2389], ["P", "4e", 0.1296, 0.6072, 0.065], ["Se", "4e", 0.1134, 0.1898, 0.9458], ["Se", "4e", 0.2845, 0.7046, 0.9524], ["Se", "4e", 0.3869, 0.0125, 0.7742]], "relaxed_in": "vdW-DF-cx", "starting_structure": "a measured one from the Crystallography Open Database", "before_relaxation": {"space_group": "P2_1/c", "cell": {"a": 6.81, "b": 7.679, "c": 11.706, "beta": 124.47}, "sites": [["Sn", "4e", 0.2158, 0.1251, 0.254], ["P", "4e", 0.1249, 0.6062, 0.0649], ["Se", "4e", 0.1083, 0.1916, 0.944], ["Se", "4e", 0.2862, 0.6979, 0.9585], ["Se", "4e", 0.3787, 0.0075, 0.7693]]}}, "measured": ["Measured at an unlisted temperature: a = 6.810 Å, b = 7.679 Å, c = 11.706 Å and β = 124.47° (Soviet Physics, Crystallography 33, 761, 1988; COD 1540830). The relaxed volume is 2.2% smaller. In the measured cell, the relaxed fractional coordinates put every atom within 0.18 Å of its measured place."], "notes_on_the_results": {"notes": ["Relaxed Sn₂P₂Se₆ (its formula unit is taken as SnPSe₃): space group P2_1/c, 20 atoms in the primitive cell, 24.69 Å³ per atom, 5.20 g/cm³", "Neighbours: Sn has 8 Se at 3.03 to 3.35 Å. P has 3 Se at 2.22 Å and 1 P at 2.24 Å. Se1 has 1 P at 2.22 Å and 3 Sn (1 at 3.06, 1 at 3.12 and 1 at 3.16 Å). Se2 has 1 P at 2.22 Å and 3 Sn (1 at 3.09, 1 at 3.27 and 1 at 3.35 Å). Se3 has 1 P at 2.22 Å and 2 Sn at 3.03 and 3.04 Å. The shortest Sn–P distance is 3.59 Å.", "DFT ends in this structure both from the starting structure and from a learned potential's guess.", "Formation energy: −0.244 eV per atom, from white Sn (space group I4_1/amd; vdW-DF-cx puts this form 56 meV per atom lower than grey Sn), black P (space group Cmce; measured enthalpies usually start from red P or else from white P, which lies higher) and trigonal Se (space group P3_121).", "Magnetism: no moments survive from a start with parallel spins.", "Band gap (vdW-DF-cx): 1.12 eV, indirect, from a point near k = (0, 0.33, 0) to a point near k = (0.38, 0, −0.62). The least direct gap is 1.32 eV, at a point near k = (0.42, 0, −0.64). Here k is in the reciprocal axes of the conventional cell."]}, "run_times": {"this_calculation": ["VASP, vdW-DF-cx single point, 2 runs (20 atoms, 12 k-points, spin-polarised, light settings): 66 to 68 s each on 32 vCPUs.", "The learned potential PET-OMat, finite-difference Hessian to precondition DFT's relaxation, 3 runs (20 atoms): 10 to 12 s each on 4 vCPUs (AMD EPYC), summing to 33 s.", "VASP, vdW-DF-cx relaxation, 3 runs (20 atoms): from 6.2 min (54 k-points, 3 steps) to 7.8 min (8 k-points, 5 steps) on 32 vCPUs, summing to 21 min.", "VASP, vdW-DF-cx single point with band energies (20 atoms, 24 k-points, bands at 164 k-points): 11 min on 32 vCPUs (AMD EPYC).", "Together these used 18 vCPU-hours."]}}